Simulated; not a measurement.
{"formula": "SrZrSi3O9", "space_group": "P-6c2", "property": "band gap under pressure", "method": {"name": "r²SCAN, from cells of slightly less and more volume with the shape and atoms relaxed, at 0 K", "program": "dft", "known_error": "In our tests of r²SCAN on nine mostly stiff crystals without moments, the gap's dE/d ln V was on average 1.0 eV from the measured one and its dE/dP 7 meV per GPa, though a soft crystal's error per GPa can be many times that."}, "notes": ["The remaining notes are on the crystal's structure and ground state.", "The gap in r²SCAN is typically 20 to 30% too narrow, by our tests."], "structure": {"cell": {"a": 6.632, "c": 10.071}, "sites": [["Sr", "2a", 0, 0, 0], ["Zr", "2c", "1/3", "2/3", 0], ["Si", "6k", 0.4323, 0.0531, 0.25], ["O", "6k", 0.4202, 0.2929, 0.25], ["O", "12l", 0.0866, 0.3917, 0.1162]], "relaxed_in": "r²SCAN", "starting_structure": "a guess, made by putting other elements into a known structure and scaling its cell"}, "values": {"gap_slope_with_pressure_meV_per_GPa": 32.0, "gap_slope_with_log_volume_eV": -3.55, "least_direct_gap_slope_with_log_volume_eV": -3.26, "hydrostatic_bulk_modulus_GPa": 111}, "ground_state": {"method": "r²SCAN", "program": "dft", "energy_above_hull_meV_per_atom": 10, "band_gap_eV": 5.36, "magnetic_order": "none"}, "notes_on_the_results": {"notes": ["With 2% less and more volume (steps of 0.02 in ln V), and the shape and atoms relaxed, the pressure changes by +2.33 and −2.11 GPa, which is a bulk modulus of 111 GPa. Each 1% of volume changes a by 0.39% and c by 0.22%.", "The r²SCAN gap changes by +67 meV when squeezed and by −74 meV when stretched, so dE/d ln V is −3.55 eV and dE/dP is 32.0 meV per GPa.", "The least direct gap changes by +61 meV when squeezed and by −69 meV when stretched, so its dE/d ln V is −3.26 eV and its dE/dP is 29.4 meV per GPa."]}, "run_times": {"this_property": ["r²SCAN relaxation in a fixed cell, 5 runs (28 atoms, 144 k-points): from 13 s (2 steps) to 29 s (5 steps) on 16 vCPUs (AMD EPYC), summing to 1.8 min.", "r²SCAN single point with band energies, 3 runs (28 atoms, 48 k-points, bands at 35 k-points): 14 to 17 s each on 16 vCPUs (AMD EPYC), summing to 47 s.", "Together these used 41 vCPU-minutes."]}}